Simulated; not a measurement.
{"formula": "La2Ir4InAs3", "space_group": "P-4m2", "property": "optical response and colour of a metal", "method": {"name": "r²SCAN", "program": "dft", "known_error": "In our tests on 21 metals, its reflectance near 633 nm missed the measured one by 4 percentage points in the median, but by 19 to 28 in copper, TiN and AuAl₂, and in an earlier test by 38 in VN."}, "notes": ["The spectrum is that of independent particles, without local fields or spin–orbit coupling. The free electrons' damping isn't calculated, but taken as 0.1 eV. The transitions between bands are smeared by 0.1 eV, and their lifetimes, which would smooth peaks and dips, are left out.", "A reflectance is a flat surface's at normal incidence, and the colour is that of its mirror reflection in daylight. They and ε are means over polarisations. The film is free-standing and has that mean ε, and the sunlight is AM1.5G. The sphere is far smaller than the wavelength, and a value for a range is a mean over photon energy.", "r²SCAN misplaces the f levels of La, so the transitions from or to them are unreliable.", "The lowest plasmon is taken as the first energy at which ε₁ rises through zero with an ε₂ under 2, or under 5 if that zero is sharp. The strongest peak of energy loss can lie far higher. Over 8 eV ε₁ often grazes zero, so the plasmon can be many eV wide, and another zero could have counted. Its energy hasn't been tested against measurement."], "values": {"unscreened_plasma_energy_of_free_electrons_eV": 3.41, "least_unscreened_plasma_energy_over_polarisations_eV": 3.12, "polarisation_of_plasmon_and_onset": "across c", "lowest_plasmon_eV": 15.65, "interband_onset_eV": null, "reflectance_percent": {"450 nm": 46, "550 nm": 45, "633 nm": 47, "650 nm": 47}, "permittivity_at_633_nm": {"ε1": 6.4, "ε2": 18}, "interband_ε2": {"0.5 eV": 22, "0.75 eV": 20, "1 eV": 29, "1.25 eV": 24, "1.5 eV": 16, "2 eV": 17, "3 eV": 14, "5 eV": 11}, "colour_CIELAB": {"L*": 73, "a*": 2, "b*": -1, "C*": 2}, "sunlight_absorbed_by_an_opaque_piece_percent": 50, "daylight_through_a_10_nm_film_percent": 27, "width_of_hyperbolic_range_eV": 0.0, "absorption_of_a_small_sphere_in_water_um2_per_um3": {"400 to 700 nm": 13, "700 to 1350 nm": 5.6}, "mean_interband_ε2_from_800_to_2500_nm": 22}, "structure": {"cell": {"a": 4.186, "c": 11.022}, "sites": [["La", "2g", 0, 0.5, 0.2432], ["Ir", "1a", 0, 0, 0], ["Ir", "1b", 0.5, 0.5, 0], ["Ir", "2g", 0, 0.5, 0.6549], ["In", "1c", 0.5, 0.5, 0.5], ["As", "1d", 0, 0, 0.5], ["As", "2g", 0, 0.5, 0.872]], "relaxed_in": "r²SCAN", "starting_structure": "a calculated one from the Alexandria database"}, "ground_state": {"method": "r²SCAN", "program": "dft", "energy_above_hull_meV_per_atom": 78, "magnetic_order": "none"}, "notes_on_the_results": {"notes": ["The free electrons' plasma energy is 3.41 eV (3.5 across c and 3.1 along c). The plasmon is given for light polarised across c, where the crystal conducts best. That polarisation's ε₁ first rises through zero at 0.69 eV, but with an ε₂ of 21 that is too damped to count as a plasmon. The lowest zero that is sharp, or has little loss, is the plasmon at 15.65 eV.", "Up to 8 eV, the mean ε₂ of the transitions between bands has a local peak of 29 at 1.0 eV. For light polarised across c, the ε₂ of the transitions between bands is already over 1 at 0.3 eV, the lowest energy that is looked at, so no onset is given. A clear window, in which it stays under 1 just above the plasmon, is looked for only where the plasmon lies under 5 eV.", "Between 0.5 and 5 eV, a small sphere of it in water absorbs with its most prominent peak at 1.40 eV, where its cross-section for each volume is 7.4 μm² per μm³ and ε is 3.9 + 14i for the polarisation that absorbs most. By 5 eV that cross-section has risen further, to 41. The sphere's plasmon needs ε₁ near −3.5 and a small ε₂.", "From 5.71 eV to 6.68 eV, ε₁ is negative for one polarisation and positive for another, and that is the widest of several such stretches. But to count as hyperbolic it has to be larger in size than ε₂ in both, and no such range is 0.05 eV wide. Within that stretch it comes nearest at 6.08 eV, where ε is 1.1 + 7.9i across c and −1.3 + 8.7i along c."]}, "run_times": {"this_property": ["r²SCAN single point with independent-particle optics (10 atoms, 324 k-points, 162-point k-mesh for the optics, 177 bands, k·p interpolation between the k-points): 2.4 min on 4 vCPUs (AMD EPYC)."]}}